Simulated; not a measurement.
{"property": "XPS core-level shifts at a defect", "host": "Hf₀.₅Zr₀.₅O₂ in hafnia's polar orthorhombic form, with Hf and Zr in alternate (001) planes", "formula": "HfZrO4", "space_group": "Pc", "defect": "La on a site of Zr next to N on a site of O", "symbol": "La_Zr–N_O(+2)", "charge": 2, "series": ["Core-level shifts of N in Hf₀.₅Zr₀.₅O₂ in hafnia's polar orthorhombic form, with Hf and Zr in alternate (001) planes", "Core-level shifts of the host's atoms around a guest on a site of Zr next to N on a site of O in Hf₀.₅Zr₀.₅O₂ in hafnia's polar orthorhombic form, with Hf and Zr in alternate (001) planes"], "method": "Every value is calculated by DFT, and not measured, in the plane-wave PAW program VASP 6.6.1. The cell has 144 sites, on a lattice from r²SCAN in our DFT code, with one mean-value k-point, a cutoff of 410 eV and the PAW files Hf_sv_GW, La, N, O and Zr_sv. The start is the lowest state of this charge in an earlier search of many sites, shapes and spins, in r²SCAN and HSE06. Its relaxation is in the meta-GGA r²SCAN, as a closed shell. That state's bonds, charges and core levels are used to choose at most three atoms, within 5.5 Å of the defect. On that structure, r²SCAN, the screened hybrid HSE06 and the GGA PBEsol give each one's binding energy as the difference of two total energies (ΔSCF), without and with a whole core hole. Its electron leaves the cell, the valence electrons relax, and the atoms and the other core electrons are held. The hole has no spin, and there is no spin–orbit coupling. Such an energy holds a constant of the PAW file, so only its shift is given, from a reference in the same supercell. Our own code aligns each cell with the perfect one by its far atoms' core levels, and takes out the potential of a charged defect's images, as Kumagai and Oba's point charges (Phys. Rev. B 89, 195205) in the crystal's calculated static permittivity. Bader charges are from critic2, with the smooth valence density summed in the whole density's basins, so they can differ from all-electron ones. The warm-ups start from neutral atoms' density, which in a charged cell draws a harmless warning from VASP's mixer (BRMIX).", "definitions": "A positive shift is to a higher binding energy. It's that between two peaks of one sample, with one Fermi level, in the limit of few defects. A defect that moves the Fermi level also moves all the peaks together, which isn't counted. A charged defect's own potential is counted, with no screening by free carriers or by a nearby defect of the other sign. The initial-state part is from the Kohn–Sham core level in the ground state, and the screening part is the rest, which is negative where the electrons screen the hole better than at the reference. The final state is the one that an SCF with a closed shell reached, and there are no satellites, widths or intensities. Few atoms lie beside a dilute defect, so a shift doesn't show that its peak could be seen. A small v is a vacancy.", "lab_check": "This method missed its lab check, whose mark was a mean miss of 25%. On 36 shifts of a host's atom with one or two known bonds changed, r²SCAN's mean miss was 0.63 eV, or 56% of the measured shifts' mean size (59% in HSE06 and 52% in PBEsol). Of the 34 that were measured at 0.3 eV or more, it gave 33 the right sign and 1 almost no shift, but it gave the smaller shift of Si–H in silicon the wrong sign. All are lines of O, C, Si, Ge or As, so no metal's line was checked, and none was measured at a lone defect in a bulk crystal. They are of the same bond at a surface, at an interface or in a film, where its strain, screening and charge differ. Our shift was too large in 13 of the 14 where our defect was charged (mostly O–H), and too small in 15 of the 22 where it was neutral. On 6 shifts between two forms of a guest, mostly in heavily doped or implanted samples, r²SCAN's mean miss was 2.55 eV (89%), with every sign right. Most of that miss is from two shifts in SiO₂ between forms of opposite charge, which it made about 2.5 times too large.", "known_error": "In our tests in r²SCAN, a cell about twice as large moved 35 shifts at 16 charged defects by a mean 0.02 eV (1.5% of their mean size) and at most 0.08, and 12 shifts at 6 neutral ones by a mean 0.04 eV (6%) and at most 0.15, at a deep defect in silicon. A cutoff of 600 eV with harder PAW files for the light elements moved 20 shifts by a mean 0.01 eV (0.7%). Like atoms' core levels in the perfect cells differ by up to 0.04 eV, and mostly by under 0.01, so a shift of under 0.1 eV means little. Searching 61 defects again, with three times the random moves, found a lower state at 7 of their 183 stable charges (4%).", "notes": ["La's own line isn't given, as charge that falls into its 4f shell splits that line.", "In our tests on a few gas molecules, this PAW file for Hf, with its frozen core, made Hf 4f shifts from the HfO₂ molecule's line about 0.3 eV (19%) larger than all-electron ΔSCF's in PySCF."], "lines": [{"line": "N 1s", "atom": "N2", "which": "the defect's own N", "neighbours_in_r²SCAN": "2 O at 1.47 to 1.48 Å, 2 Hf at 2.12 to 2.28 Å and 1 La at 3.20 Å", "Bader_charge_in_r²SCAN_e": -0.28, "against": "the line of N_O(-1) in the same crystal", "shift_eV": {"r²SCAN": 6.25, "HSE06": 6.37, "PBEsol": 5.95}, "agreement_between_methods": "The three methods agree on the sign. They span 0.42 eV, or 7% of their mean size.", "parts_in_r²SCAN_eV": {"initial_state": 5.6, "screening": 0.65}, "alignment_and_images_included_in_r²SCAN_eV": 0.48, "reference_sites_in_r²SCAN": [{"neighbours": "2 Hf at 2.09 to 2.18 Å, 2 Zr at 2.10 to 2.17 Å and 4 O at 2.57 to 2.69 Å", "Bader_charge_e": -1.66}]}, {"line": "Hf 4f", "atom": "Hf7", "which": "the Hf whose bonds the defect changes most, or one of several such, which is on or near a site of its own, 2.2 Å from the nearest part of the defect", "neighbours_in_r²SCAN": "6 O at 2.08 to 2.22 Å and 1 N at 2.28 Å", "Bader_charge_in_r²SCAN_e": 2.61, "against": "the line of Hf in the perfect crystal", "shift_eV": {"r²SCAN": 0.21, "HSE06": 0.22, "PBEsol": 0.19}, "agreement_between_methods": "The three methods agree on the sign. They span 0.03 eV, or 15% of their mean size.", "parts_in_r²SCAN_eV": {"initial_state": 0.25, "screening": -0.04}, "alignment_and_images_included_in_r²SCAN_eV": 0.34, "reference_sites_in_r²SCAN": [{"neighbours": "7 O at 2.04 to 2.25 Å", "Bader_charge_e": 2.66}]}, {"line": "O 1s", "atom": "O4", "which": "the O whose bonds the defect changes most, or one of several such, which is on or near a site of its own, 1.5 Å from the nearest part of the defect", "neighbours_in_r²SCAN": "1 N at 1.48 Å, 2 Hf at 2.11 to 2.78 Å and 1 Zr at 2.35 Å", "Bader_charge_in_r²SCAN_e": -0.89, "against": "the line of O on the same kind of site in the perfect crystal", "shift_eV": {"r²SCAN": 2.66, "HSE06": 2.74, "PBEsol": 2.57}, "shift_from_the_mean_line_of_all_its_sites_eV": {"r²SCAN": 2.44, "HSE06": 2.5, "PBEsol": 2.34}, "agreement_between_methods": "The three methods agree on the sign. They span 0.17 eV, or 6% of their mean size.", "parts_in_r²SCAN_eV": {"initial_state": 2.65, "screening": 0.01}, "alignment_and_images_included_in_r²SCAN_eV": 0.34, "reference_sites_in_r²SCAN": [{"share": 0.25, "neighbours": "2 Hf at 2.12 to 2.24 Å and 2 Zr at 2.15 to 2.26 Å", "Bader_charge_e": -1.34, "shift_from_the_mean_eV": 0.21}, {"share": 0.25, "neighbours": "2 Hf at 2.13 to 2.25 Å and 2 Zr at 2.13 to 2.26 Å", "Bader_charge_e": -1.34, "shift_from_the_mean_eV": 0.23}, {"is_this_atom's": true, "share": 0.25, "neighbours": "2 Hf at 2.04 to 2.13 Å and 1 Zr at 2.17 Å", "Bader_charge_e": -1.32, "shift_from_the_mean_eV": -0.22}, {"share": 0.25, "neighbours": "2 Zr at 2.04 to 2.16 Å and 1 Hf at 2.13 Å", "Bader_charge_e": -1.32, "shift_from_the_mean_eV": -0.22}]}], "structure_in_r²SCAN": {"shape": "One La lies on a 7-fold site of Zr, with 7 O at 2.20 to 2.80 Å and 1 N at 3.20 Å. One N lies between the sites, with 2 O at 1.47 to 1.48 Å, 2 Hf at 2.12 to 2.28 Å and 1 La at 3.20 Å. A 3-fold site of O is empty, 2.14 Å from the La and 1.12 Å from the N. Those two atoms are 3.20 Å apart. Of the host's other atoms, these have drawn apart: Hf–O from 2.14 to 2.78 Å. The empty site of O is of kind 3 of 4, which has 2 Hf at 2.04 to 2.13 Å and 1 Zr at 2.17 Å in the perfect crystal.", "largest_force_eV_per_Å": 0.03, "triplet_above_the_closed_shell_at_this_structure_and_k_point_eV": 3.79, "nearest_and_most_shifted_atoms": {"columns": "atom, x, y and z (Å from the defect's middle), Bader charge (e), and initial-state shift (eV; Hf 4f, N 1s, O 1s and Zr 3d) from its own site in the perfect crystal, or for one of the defect's own atoms from its reference", "rows": ["La1 0.699 0.739 -1.455 +2.15 –", "N2 -0.713 -0.547 1.115 -0.28 +5.60", "O3 -1.126 -0.304 2.503 -0.91 +2.57", "O4 -2.009 -0.757 0.433 -0.89 +2.65", "Hf5 -1.830 1.253 1.060 +2.53 -0.05", "O6 1.463 -1.145 -2.304 -1.29 -0.16", "Hf7 0.987 -2.062 1.109 +2.61 +0.25", "O8 2.081 1.942 -0.081 -1.32 +0.00", "O9 -1.276 -0.253 -2.310 -1.30 +0.02", "O10 2.265 1.925 -2.816 -1.32 +0.15", "O11 2.372 -0.738 0.231 -1.35 +0.60", "O12 -0.580 2.289 -2.837 -1.33 -0.10", "O13 -0.651 2.322 -0.172 -1.33 +0.38", "O14 -0.590 -2.846 -0.240 -1.34 +0.43", "O15 -0.471 -2.923 2.357 -1.33 +0.28", "O16 1.435 -0.870 2.808 -1.31 +0.29", "O17 -0.462 2.208 2.348 -1.34 +0.49", "Zr18 -2.089 -1.973 3.620 +2.68 +0.54", "O19 -3.142 1.902 2.394 -1.32 +0.52", "O20 -3.337 1.860 -0.220 -1.34 +0.55", "O21 2.166 -3.270 2.318 -1.32 +0.54"]}, "references": {"N_O(-1)": "One N lies on a 4-fold site of O, with 2 Hf at 2.09 to 2.18 Å, 2 Zr at 2.10 to 2.17 Å and 4 O at 2.57 to 2.69 Å. The site of O that holds N is of kind 1 of 4, which has 2 Hf at 2.12 to 2.24 Å and 2 Zr at 2.15 to 2.26 Å in the perfect crystal."}, "primitive_cell_Å": ["0.0000 5.0511 0.0000", "-0.0077 0.0000 5.0781", "5.2654 0.0000 -0.0080"], "supercell_matrix": [[-2, 1, -1], [1, -2, -1], [-1, -2, 1]], "nearest_image_Å": 12.5}, "run_times": ["r²SCAN relaxation in VASP, with core levels and a triplet's single point, 2 runs (144 atoms): 962 to 1,362 s each on 16 vCPUs (AMD EPYC).", "r²SCAN relaxation of the perfect cell in VASP, with core levels (144 atoms): 748 s on 16 vCPUs (AMD EPYC).", "r²SCAN single point in VASP, and its Bader charges in critic2, 3 runs (144 atoms): 243 to 389 s each on 16 vCPUs (AMD EPYC, Intel Xeon).", "r²SCAN single points without a core hole and with each, in VASP, from a semilocal warm-up, 4 runs (144 atoms): 438 to 1,646 s each on 16 vCPUs (AMD EPYC).", "HSE06 single point without a core hole, in VASP, from a semilocal warm-up, 3 runs (144 atoms): 1,276 to 2,020 s each on 16 vCPUs (AMD EPYC).", "HSE06 single point with a core hole, in VASP, from a semilocal warm-up, 9 runs (144 atoms): 953 to 2,284 s each on 16 vCPUs (AMD EPYC, Intel Xeon).", "PBEsol single points without a core hole and with each, in VASP, from a semilocal warm-up, 4 runs (144 atoms): 208 to 1,028 s each on 16 vCPUs (AMD EPYC).", "PBEsol single point without a core hole, in VASP, from a semilocal warm-up (144 atoms): 122 s on 16 vCPUs (AMD EPYC)."]}